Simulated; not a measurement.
{"formula": "RbPbSmBr6", "space_group": "P-31c", "property": "effective masses", "method": {"name": "r²SCAN+rVV10 without spin–orbit coupling or phonons, as the bare bands' conductivity masses, averaged over each edge's carriers at 300 K", "program": "Our DFT code and BoltzTraP2 26.3.1"}, "notes": ["A carrier's mass is the harmonic mean over directions.", "The distance to the next band is the least at one k-point, among the states within 0.1 eV of the edge.", "Spin–orbit coupling on its heavy atoms can change the masses markedly.", "Real 4f levels, which are left out, can lie within the gap, and then take the place of a band edge.", "Coordinates of k are in the reciprocal axes of the conventional cell.", "The remaining notes are on the crystal's structure and ground state.", "Sm is calculated as trivalent, with its 4f electrons held in the core, so their moment and levels are left out. Its PAW file is pslibrary's, regenerated with an added f projector that was set by agreement with VASP.", "Sm's empty 4f level may really lie below the conduction band, and narrow the gap.", "The gap in r²SCAN+rVV10 is usually too narrow, unless a real 4f level lies inside it.", "With spin–orbit coupling a gap in r²SCAN+rVV10 is usually too narrow, so it needn't be nearer the real one than the gap without.", "The ground state's values with spin–orbit coupling are our DFT code's without it, plus the changes that VASP finds in r²SCAN, since our DFT code can't add it with our PAW files that hold 4f electrons in the core."], "caution": "Some of these results are doubtful; see the notes after them.", "values": {"electron_mass_mₑ": 10, "electron_masses_by_direction_mₑ": {"in the ab plane": 7.7, "along c": 25}, "electron_density_of_states_mass_mₑ": 13, "effective_density_of_conduction_states_at_300_K_per_cm3": 1.2e+21, "conduction_bottom_at": "near k = (0.32, 0.32, 0.24)", "distance_to_the_next_conduction_band_eV": 0.0, "hole_mass_mₑ": 9.3, "hole_masses_by_direction_mₑ": {"in the ab plane": 9.5, "along c": 8.9}, "hole_density_of_states_mass_mₑ": 14, "effective_density_of_valence_states_at_300_K_per_cm3": 1.3e+21, "valence_top_at": "near k = (0.27, 0.2, 0)", "distance_to_the_next_valence_band_eV": 0.0}, "structure": {"cell": {"a": 7.659, "c": 13.885}, "sites": [["Rb", "2b", 0, 0, 0], ["Pb", "2c", "1/3", "2/3", 0.25], ["Sm", "2d", "2/3", "1/3", 0.25], ["Br", "12i", 0.0161, 0.3809, 0.6298]], "relaxed_in": "r²SCAN+rVV10", "starting_structure": "a calculated one from the Alexandria database"}, "ground_state": {"method": "r²SCAN+rVV10", "program": "our DFT code", "energy_above_hull_meV_per_atom": 50, "magnetic_order_without_4f_moments": "none"}, "notes_on_the_results": {"notes": ["Two bands meet at the conduction bottom, to within 5 meV.", "The remaining notes are on the crystal's structure and ground state.", "The ground state's band edges weren't searched for again with spin–orbit coupling, so its gap with that may be too wide."], "on_the_method": {"known_error": "We have no test on bands as narrow as its electrons' and holes', whose masses depend strongly on the functional, and whose real carriers often hop as small polarons."}}, "run_times": {"this_property": ["Our DFT code, r²SCAN+rVV10 single point with band energies, 5 runs (18 atoms, 18 k-points): from 11 s (bands at 12 k-points) to 63 s (bands at 320 k-points) on 16 vCPUs, summing to 2.0 min.", "Our DFT code, r²SCAN+rVV10 single point with band energies (18 atoms, 18 k-points, bands at 2 k-points): 25 s on 4 vCPUs (Intel Xeon).", "BoltzTraP2, band interpolation and Boltzmann transport (18 atoms, 13 bands, 219 irreducible k-points): 3 s on 4 vCPUs (Intel Xeon).", "Together these used 34 vCPU-minutes."]}}